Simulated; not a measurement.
{"formula": "Al2(CN2)3", "space_group": "R-3c", "property": "doping limits", "method": {"name": "r²SCAN supercells of the charged native defects, at one k-point, corrected for their size, and set against HSE06's band edges", "program": "VASP 6.6.1, with our DFT code for the band edges and the permittivity, and pydefect 0.10.1 for the correction", "known_error": "Where two crystals' limits differed by 0.75 eV or more, the one with the lower value had reached the higher measured carrier density in 26 of 26 p-type pairs, mostly against three oxides, and 36 of 47 n-type ones, and in wide gaps the limits can be too hopeful by 0.7 eV or more."}, "notes": ["The limits are from vacancies of Al, C and N; the vacancy of a whole CN₂ ion; interstitial Al, C and N; the antisites N on Al, N on C, Al on N, Al on C and C on N. Net charges are in brackets, with any spin. With its electrons paired, each is taken at its usual charges, or, if it has none, at growing charges of both signs, up to one that is too great for it, and beyond 4 only as far as its ions' full charges lead. Unpaired electrons are tried where one of those states has a level for them. A listed state needn't be the defect's stable one anywhere in the gap, and at a high charge may include carriers that the host traps beside it. No molecular ion was calculated as an interstitial. The supercell has 88 atoms, and its images lie 10.9 Å apart. There, at one mean-value k-point, away from Γ, VASP relaxed 75 defect structures with PBEsol, and then, with r²SCAN, each defect's best at each charge that it held. A relaxation stops, often at its first step in the second functional, once it is predicted to gain under 4 meV more in the first or 8 meV in the second, and that gain is counted. One that runs out of steps may have up to 50 meV left. The size correction (after Kumagai and Oba) uses a static permittivity of 5.9 to 14.1 by axis.", "A limit is the Fermi level at which the first of these native defects costs nothing, and says nothing of whether a dopant dissolves or is shallow.", "The remaining notes are on the crystal's structure and ground state.", "The gap in r²SCAN is typically 20 to 30% too narrow, by our tests."], "caution": "Some of these results are doubtful; see the notes after them.", "values": {"host_band_gap_eV": 4.17, "p_type_limit_above_valence_band_eV": 1.07, "n_type_limit_below_conduction_band_eV": 0.42, "growth_for_these_limits": "the only one that competing phases leave"}, "structure": {"cell": {"a": 5.429, "c": 27.472}, "sites": [["Al", "12c", 0, 0, 0.1652], ["C", "18e", 0.3137, 0, 0.25], ["N", "36f", 0.001, 0.3874, 0.54]], "relaxed_in": "r²SCAN", "starting_structure": "a calculated one from the Alexandria database"}, "ground_state": {"method": "r²SCAN", "program": "our DFT code", "energy_above_hull_meV_per_atom": 70, "magnetic_order": "none"}, "notes_on_the_results": {"notes": ["Aligned by the mean electrostatic potential, HSE06's valence-band top lies 0.54 eV below r²SCAN's, and its conduction-band bottom 0.23 eV above r²SCAN's, whose gap is 3.41 eV with the supercell's settings. The chemical potentials are bounded by the crystal's competing phases, calculated in our DFT code with r²SCAN at 0 K, and by N₂ at 1000 K and 1 bar, with free energies from CODATA and the NIST-JANAF tables. Any lower form of its own formula is ignored. These energies put the crystal 64 meV per atom above its competing phases of other formulas, so it is taken as level with them, which narrows the chemical potentials' range or fixes them. No growth is in equilibrium with so unstable a crystal. Its own atoms' chemical potentials are on average 0.06 eV higher than those that are used, and one element's may be many times that, which could shift a limit either way.", "p-type limit: 1.07 eV, counted from the valence-band top into the gap. With the Fermi level there, interstitial Al (3+) costs nothing. This is with chemical potentials, counted from the elements at 0 K, of −3.26 eV for Al, 0.00 eV for C and 0.00 eV for N, in equilibrium with elemental C and solid AlN from the Materials Project. By these energies the crystal can't form from N₂ at 1000 K and 1 bar (−1.03 eV for N).", "In that growth, with the Fermi level at the valence-band top, the formation energies, in the order in which the donors would pin it, are −3.22 eV for interstitial Al (3+), −1.87 eV for the CN₂ vacancy (2+), −2.10 eV for Al on N (4+), −0.57 eV for interstitial Al (2+, spin 1/2), −0.11 eV for the N vacancy (+), 0.04 eV for Al on N (3+, spin 1/2), 0.10 eV for N on C (+), 1.24 eV for interstitial C (4+), 1.30 eV for interstitial C (3+, spin 1/2), 2.60 eV for interstitial N (3+), 2.20 eV for Al on N (2+), 2.84 eV for interstitial N (2+, spin 1/2), 7.38 eV for N on Al (3+, spin 3/2), 6.57 eV for N on Al (2+, spin 1), 3.36 eV for interstitial N (+), 5.12 eV for Al on N (+, spin 1/2) and 6.23 eV for N on Al (+, spin 1/2). Where a defect costs more at a greater charge, by these energies it never takes that charge with the Fermi level in the gap. Interstitial Al (3+) has 6 N at 2.05 Å.", "n-type limit: 0.42 eV, counted from the conduction-band bottom into the gap. With the Fermi level there, the Al vacancy (3−) costs nothing. This is in the same growth.", "In that growth, with the Fermi level at the conduction-band bottom, the formation energies, in the order in which the acceptors would pin it, are −1.27 eV for the Al vacancy (3−), 0.72 eV for interstitial N (3−), 0.87 eV for the Al vacancy (2−, spin 1/2), 2.30 eV for N on Al (4−), 3.26 eV for N on Al (5−, spin 1/2), 1.69 eV for interstitial N (2−, spin 1/2), 6.38 eV for N on Al (6−), 3.19 eV for N on Al (3−, spin 1/2), 3.58 eV for the N vacancy (3−), 2.98 eV for N on Al (2−), 3.01 eV for the C vacancy (2−), 1.54 eV for C on N (−), 3.52 eV for the N vacancy (2−, spin 1/2), 2.36 eV for interstitial N (−), 3.00 eV for the C vacancy (−, spin 1/2), 3.88 eV for Al on C (−), 4.53 eV for the N vacancy (−), 9.31 eV for Al on N (2−), 6.07 eV for N on Al (−, spin 1/2) and 9.05 eV for Al on N (−, spin 1/2). Where a defect costs more at a greater charge, by these energies it never takes that charge with the Fermi level in the gap. Around the Al vacancy (3−), its 6 nearest N (at first 1.98 to 2.04 Å away) move about 0.3 Å outwards.", "HSE06 often falls short in a gap this wide. DD-RSH-CAM, a hybrid whose exact exchange follows the crystal's screening in r²SCAN, puts the band edges 5.6 eV apart, by our DFT code and without spin–orbit coupling. With its edges in place of HSE06's, the same defects would give a p-type limit of 1.84 eV and an n-type limit of 1.03 eV. In our tests on four oxides and nitrides, published n-type limits lay within about 0.2 eV of DD-RSH-CAM's, and three p-type ones between the two hybrids'.", "The N vacancy (3+), the N vacancy (2+), N on Al (4+), Al on N (6+) and Al on N (5+) are left out, since each doesn't hold that charge here, and takes electrons from the valence band or from distant atoms. The C vacancy (4−), the C vacancy (3−), Al on N (4−) and Al on N (3−) are left out, since each doesn't hold that charge here, and gives electrons to the conduction band or to distant atoms. Whether a defect holds a charge was tested only in PBEsol or r²SCAN, so a state that is left out might be held with the Fermi level between r²SCAN's band edge and HSE06's. A hole or an electron in a wide orbital that is made of a band's own states is taken to move with that band's edge from r²SCAN to HSE06. The formation energies above include that change, which is 0.54 eV for N on Al (2+, spin 1), 1.07 eV for N on Al (3+, spin 3/2), 0.46 eV for the N vacancy (−), 0.46 eV for N on Al (6−) and 0.54 eV for N on Al (−, spin 1/2)."]}, "run_times": {"this_property": ["Our DFT code, r²SCAN single point (22 atoms, 49 k-points): 4 s on 4 vCPUs (AMD EPYC 9R45).", "Our DFT code, HSE06 single point with band energies (22 atoms, 25 k-points, bands at 2 k-points): 28 s on 16 vCPUs (AMD EPYC).", "Our DFT code, r²SCAN single point with band energies (22 atoms, 108 k-points, bands at 4 k-points): 8 s on 4 vCPUs (AMD EPYC).", "Our DFT code, r²SCAN DFPT Γ-point phonons, permittivity and Born charges with their ground state (22 atoms, 49 k-points, further k-points of its own for the field's response): 25 s on 16 vCPUs (AMD EPYC).", "pydefect, finite-size charge corrections, 114 runs: 2 to 3 s each on 4 vCPUs, summing to 4.0 min.", "Our DFT code, r²SCAN DFPT permittivity and Born charges with their ground state (22 atoms, 49 k-points, further k-points of its own for the field's response): 12 s on 16 vCPUs (AMD EPYC).", "Our DFT code, RPA@r²SCAN dielectric matrix at one q-point with its ground state (22 atoms, 4 k-points, 975 empty bands, 150 eV screening cutoff): 33 s on 16 vCPUs (AMD EPYC).", "Our DFT code, DD-RSH-CAM single point (22 atoms, 25 k-points): 13 s on 16 vCPUs (AMD EPYC).", "Our DFT code, DD-RSH-CAM's screened stand-in single point with band energies (22 atoms, 25 k-points, bands at 2 k-points): 43 s on 16 vCPUs (AMD EPYC).", "Its runs, timed or not, include those on the perfect crystal, and any on an element, but not those behind its hull of competing phases."]}}